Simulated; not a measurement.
{"formula": "Mo3Ge", "space_group": "Pm-3n", "property": "dilute substitutional solute", "of": {"solute": "B", "on_the_site_of": "Ge"}, "method": {"name": "r²SCAN supercell, relaxed in a fixed cell and corrected for its strain", "program": "dft", "known_error": "In pure non-magnetic metals, plain r²SCAN missed 22 measured heats of solution by 0.13 eV on average and up to 0.5, 32 changes of volume by 0.6 Å³ and up to 3.8, with transition metals' the worst, and 18 bindings with a vacancy by 0.07 eV and up to 0.2, and all three heats at saturation were 0.3 to 0.7 eV too high; no compound was checked."}, "notes": ["One atom of B took the place of one of Ge in a supercell of 64 atoms that repeats every 9.9 Å, and the atoms were relaxed in the fixed cell."], "values": {"replaces": "Ge", "heat_of_solution_from_its_element_eV": 0.68, "chemical_potential_of_the_replaced_atom_for_that_heat_from_its_element_eV": -0.62, "heat_of_solution_at_saturation_eV": 1.73, "change_of_volume_Å3_per_solute_atom": -6.7, "strongest_binding_with_a_neighbouring_vacancy_that_is_not_rare_at_that_chemical_potential_eV": -0.27, "that_vacancy_is_of": "Mo"}, "structure": {"cell": {"a": 4.934}, "sites": [["Mo", "6c", 0.25, 0, 0.5], ["Ge", "2a", 0, 0, 0]], "relaxed_in": "r²SCAN", "starting_structure": "a calculated one from the Materials Project"}, "ground_state": {"method": "r²SCAN", "program": "dft", "energy_above_hull_meV_per_atom": 0, "magnetic_order": "none"}, "notes_on_the_results": {"notes": ["Its heat of solution on Ge is 0.68 eV, counted from α-rhombohedral B (space group R-3m). That is for the growth of the host that favours the solute most, with a chemical potential, counted from the element at 0 K, of −0.62 eV for Ge, in equilibrium with elemental Mo. At saturation the heat on Ge is 1.73 eV, with chemical potentials, counted from the elements at 0 K, of −1.05 eV for B and −0.62 eV for Ge, in equilibrium with elemental Mo and solid MoB from the Materials Project. The higher the heat at saturation, the less dissolves there. The other elements' sites weren't calculated, and may be cheaper.", "Relaxing moves the nearest atoms: 12 Mo by 0.07 Å inwards. The B stays on the site, and as nearest neighbours has 12 Mo at 2.69 Å. By the cell's stress and the host's bulk modulus, each atom of B would shrink the crystal by 6.7 Å³, or 44% of a mean atom's volume. For the fixed cell's strain, 0.02 eV has been taken off its energy there. This state has no moments, and no run started with one on the solute.", "Its binding energy with a vacancy of Mo at 2.76 Å is −0.27 eV, so they repel. There the B, which is on Ge, moves 0.06 Å away from the empty site. With other neighbours it is −0.03 eV for Ge at 4.27 Å. Each is counted from the solute and the vacancy in cells of their own, with every cell corrected for its strain. A lone vacancy takes 1.90 eV on Mo and 2.34 eV on Ge, in the growth for which the heat of solution is given. A kind that takes over 0.3 eV more than the cheapest is rare, and its binding doesn't count.", "No site between the atoms was calculated, and B usually prefers one in a metal. Each cell was relaxed again after the B, or a lone vacancy's neighbour, had been pushed 0.3 Å off its place, so that no symmetry could hold it. That gained no more than 0.02 eV. A lower form may still have been missed. Zero-point motion and the entropy of vibrations are left out."]}, "run_times": {"this_property": ["Choice of a supercell: 2 s on 16 vCPUs (AMD EPYC).", "r²SCAN single point, 3 runs (8 atoms, 2,048 k-points): 11 to 15 s each on 4 vCPUs, summing to 41 s.", "r²SCAN single point, 10 runs: from 19 s (64 atoms, 3×3×3 k-mesh, spin-polarised) to 4.3 min (63 atoms, 256 k-points) on 16 vCPUs (AMD EPYC), summing to 17 min.", "r²SCAN relaxation in a fixed cell, 15 runs (3×3×3 k-mesh): from 14 s (63 atoms, 5 steps) to 2.5 min (63 atoms, 6 steps) on 16 vCPUs (AMD EPYC), summing to 17 min.", "Together these used 9.1 vCPU-hours.", "Its runs, timed or not, include those on the perfect crystal, but not any shared ones behind its elements' energies and its competing phases."]}}